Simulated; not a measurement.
{"formula": "SrRh2Si2", "space_group": "I4/mmm", "property": "plasma frequency and Fermi velocity", "method": {"name": "r²SCAN", "program": "The DFT code and BoltzTraP2 26.3.1", "known_error": "In our tests on 28 metals, its plasma frequencies missed the measured ones by 13% in the median and were mostly too high, most of all in the magnets Fe and FeSn, at 1.7 and 2.6 times the measured."}, "notes": ["BoltzTraP2 interpolated the bands from 210 irreducible k-points. The sums over the Fermi surface are at 300 K, without spin–orbit coupling. The plasma frequency is Drude's, unscreened. All electrons are taken to have one mean free path λ, which isn't calculated. Correlations that make electrons heavier are left out."], "caution": "The crystal's structure or ground state is in some doubt; see the notes after the results.", "structure": {"cell": {"a": 4.117, "c": 10.608}, "sites": [["Sr", "2a", 0, 0, 0], ["Rh", "4d", 0, 0.5, 0.25], ["Si", "4e", 0, 0, 0.3632]], "relaxed_in": "r²SCAN", "starting_structure": "a calculated one, made by putting other elements into a structure from the Materials Project or the Crystallography Open Database and relaxing it with the learned potential PET-OMat"}, "values": {"plasma_frequency_eV": 4.33, "rms_fermi_velocity_1e5_m_per_s": 7.01, "resistivity_times_mean_free_path_1e-16_ohm_m2": 19.2, "lowest_plasma_frequency_eV": 3.88, "highest_plasma_frequency_eV": 5.11, "resistivity_times_mean_free_path_along_best_axis_1e-16_ohm_m2": 16.1, "resistivity_times_mean_free_path_along_worst_axis_1e-16_ohm_m2": 21.2}, "ground_state": {"method": "r²SCAN", "program": "dft", "energy_above_hull_meV_per_atom": 0, "magnetic_order": "none"}, "notes_on_the_results": {"notes": ["The plasma frequency is 3.88 eV in the ab plane and 5.11 along c, with a root mean square of 4.33. On their own k-mesh, these sums have 0.26 states per eV and atom at the Fermi level.", "The resistivity times λ is 21.2 × 10⁻¹⁶ Ω m² in the ab plane and 16.1 along c, with a harmonic mean of 19.2.", "The remaining notes are on the crystal's structure and ground state.", "Learned potentials relaxed some other structures of this formula and put them higher, and DFT didn't calculate them, so one may still be lower."]}, "run_times": {"this_property": ["r²SCAN single point with band energies, 3 runs (5 atoms, 512 k-points): from 10 s (bands at 89 k-points) to 20 s (bands at 320 k-points) on 4 vCPUs (AMD EPYC), summing to 44 s.", "BoltzTraP2, band interpolation and Boltzmann transport, 2 runs (5 atoms, 4 bands): 7 s (89 irreducible k-points) and 7 s (210 irreducible k-points) on 4 vCPUs (Intel Xeon).", "Together these used 3.9 vCPU-minutes."]}}